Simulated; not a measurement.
{"formula": "RbNaThBr6", "space_group": "P-31c", "property": "phonon spectrum", "method": {"name": "harmonic phonons by finite displacements in r²SCAN+rVV10", "program": "Our DFT code for the forces and phonopy 4.13 for the interpolation, with our own scripts for the force constants and sums", "known_error": "In our tests of r²SCAN, 11 of 136 crystals with a measured structure had an imaginary mode, and in 7 crystals whose lowest mode was at 20i to 73i cm⁻¹, VASP's lay within 9 cm⁻¹ of it."}, "notes": ["The force constants are from frozen waves at 4 distinct wavevectors, on a superlattice that is at least 15 Å across.", "The LO–TO splitting is from Born charges and ε∞ found by perturbation theory in our DFT code with r²SCAN.", "The optical frequencies at Γ are without the shift of the longitudinal modes.", "The zone's boundary is listed only where a wave doubles the cell.", "The dispersion's lines are in the reciprocal axes of the conventional cell, and run from Γ up to the wave that doubles the primitive cell. A point with * is interpolated, which is least sure for the lowest branches, and can make a real mode imaginary. At ζ = 0 the longitudinal modes have their shift for that direction. A mode with * that lies below the lowest calculated one may be the interpolation's own error.", "A negative frequency is an imaginary one.", "The vibrations are calculated without spin–orbit coupling, which can shift them with such heavy atoms.", "The remaining notes are on the crystal's structure and ground state.", "The gap of a halide in r²SCAN+rVV10 is typically 25 to 35% too narrow, by our tests.", "With spin–orbit coupling a gap in r²SCAN+rVV10 is usually too narrow, so it needn't be nearer the real one than the gap without."], "caution": "Some of these results are doubtful; see the notes after them.", "values": {"has_imaginary_modes": true, "most_imaginary_frequency_cm-1": -9, "most_imaginary_at": "M", "highest_frequency_cm-1": 214, "optical_frequencies_at_gamma_cm-1": [4, 20, 23, 23, 24, 24, 34, 35, 35, 47, 47, 49, 51, 53, 53, 53, 55, 55, 56, 60, 60, 73, 75, 75, 90, 91, 91, 92, 92, 98, 104, 104, 106, 147, 147, 147, 147, 147, 147, 159, 159, 160, 160, 179, 179, 181, 181, 182, 183, 188, 213], "highest_longitudinal_frequency_at_gamma_cm-1": 214, "frequencies_at_zone_boundary_cm-1": {"M": [-9, -7, 8, 18, 20, 25, 27, 28, 30, 31, 31, 36, 40, 42, 45, 51, 52, 54, 56, 57, 58, 63, 64, 69, 70, 71, 73, 84, 89, 90, 92, 93, 95, 103, 105, 113, 143, 143, 150, 150, 153, 153, 159, 163, 165, 169, 179, 183, 185, 185, 186, 188, 190, 200], "L": [9, 9, 14, 14, 18, 18, 27, 27, 33, 33, 34, 34, 41, 41, 49, 49, 53, 53, 54, 54, 56, 56, 69, 69, 77, 77, 80, 80, 82, 82, 94, 94, 101, 101, 109, 109, 143, 143, 150, 150, 153, 153, 160, 160, 168, 168, 181, 181, 185, 185, 187, 187, 196, 196], "A": [14, 14, 14, 14, 15, 15, 27, 27, 30, 30, 30, 30, 49, 49, 50, 50, 50, 50, 54, 54, 58, 58, 58, 58, 80, 80, 80, 80, 83, 83, 100, 100, 100, 100, 104, 104, 147, 147, 147, 147, 147, 147, 159, 159, 159, 159, 180, 180, 180, 180, 183, 183, 213, 213]}, "dispersion_cm-1": {"(ζ, 0, 0)": {"ζ = 0": [0, 0, 0, 4, 20, 23, 24, 24, 24, 34, 35, 35, 47, 49, 50, 51, 53, 53, 53, 55, 55, 56, 59, 60, 73, 75, 75, 90, 91, 92, 92, 93, 98, 104, 104, 106, 147, 147, 147, 147, 147, 147, 159, 160, 160, 172, 179, 181, 181, 182, 183, 188, 204, 213], "ζ = 1/4*": [-10, 11, 13, 17, 20, 22, 23, 27, 28, 32, 32, 38, 39, 42, 43, 48, 52, 53, 55, 56, 60, 63, 63, 65, 72, 76, 80, 80, 84, 89, 90, 98, 100, 102, 105, 109, 144, 144, 148, 149, 151, 151, 158, 160, 163, 170, 182, 182, 183, 184, 186, 186, 200, 202], "ζ = 1/3*": [-10, 4, 13, 18, 22, 23, 24, 28, 31, 31, 33, 35, 37, 42, 44, 49, 53, 53, 55, 57, 61, 61, 64, 65, 73, 75, 78, 82, 84, 88, 90, 97, 99, 103, 104, 111, 143, 144, 149, 150, 152, 152, 159, 161, 164, 169, 180, 183, 184, 185, 187, 188, 194, 201], "ζ = 1/2": [-9, -7, 8, 18, 20, 25, 27, 28, 30, 31, 31, 36, 40, 42, 45, 51, 52, 54, 56, 57, 58, 63, 64, 69, 70, 71, 73, 84, 89, 90, 92, 93, 95, 103, 105, 113, 143, 143, 150, 150, 153, 153, 159, 163, 165, 169, 179, 183, 185, 185, 186, 188, 190, 200]}, "(ζ, ζ, 0)": {"ζ = 0": [0, 0, 0, 4, 20, 23, 24, 24, 24, 34, 35, 35, 47, 49, 50, 51, 53, 53, 53, 55, 55, 56, 59, 60, 73, 75, 75, 90, 91, 92, 92, 93, 98, 104, 104, 106, 147, 147, 147, 147, 147, 147, 159, 160, 160, 172, 179, 181, 181, 182, 183, 188, 204, 213], "ζ = 1/3*": [9, 9, 20, 21, 21, 23, 25, 25, 27, 31, 31, 33, 41, 41, 46, 46, 48, 54, 56, 59, 59, 60, 67, 67, 74, 78, 78, 82, 82, 83, 93, 93, 99, 100, 110, 110, 143, 143, 150, 153, 155, 156, 161, 161, 162, 162, 180, 180, 185, 185, 189, 190, 190, 197], "ζ = 1/2": [-9, -7, 8, 18, 20, 25, 27, 28, 30, 31, 31, 36, 40, 42, 45, 51, 52, 54, 56, 57, 58, 63, 64, 69, 70, 71, 73, 84, 89, 90, 92, 93, 95, 103, 105, 113, 143, 143, 150, 150, 153, 153, 159, 163, 165, 169, 179, 183, 185, 185, 186, 188, 190, 200]}, "(0, 0, ζ)": {"ζ = 0": [0, 0, 0, 16, 20, 23, 23, 24, 24, 34, 35, 35, 47, 47, 49, 51, 53, 53, 54, 55, 55, 56, 59, 59, 73, 75, 75, 91, 91, 92, 92, 94, 98, 104, 104, 106, 147, 147, 147, 147, 147, 147, 159, 159, 160, 160, 179, 179, 181, 181, 182, 183, 213, 214], "ζ = 1/4*": [7, 7, 9, 19, 19, 19, 19, 27, 27, 33, 33, 33, 48, 48, 49, 50, 52, 52, 54, 54, 56, 56, 59, 59, 76, 77, 77, 85, 85, 90, 96, 96, 101, 103, 103, 105, 147, 147, 147, 147, 147, 147, 159, 159, 160, 160, 179, 179, 181, 181, 182, 183, 213, 214], "ζ = 1/2": [14, 14, 14, 14, 15, 15, 27, 27, 30, 30, 30, 30, 49, 49, 50, 50, 50, 50, 54, 54, 58, 58, 58, 58, 80, 80, 80, 80, 83, 83, 100, 100, 100, 100, 104, 104, 147, 147, 147, 147, 147, 147, 159, 159, 159, 159, 180, 180, 180, 180, 183, 183, 213, 213]}}, "density_of_states": {"bin_width_cm-1": 20, "percent_of_modes": [8, 15, 16, 11, 11, 6, 0, 13, 6, 13, 1], "percent_imaginary": 0.9}, "mean_frequency_cm-1": null, "zero_point_energy_meV_per_atom": null, "vibrational_entropy_J_per_K_mol_atoms": null, "isochoric_heat_capacity_J_per_K_mol_atoms": null}, "structure": {"cell": {"a": 7.519, "c": 14.099}, "sites": [["Rb", "2b", 0, 0, 0], ["Na", "2c", "1/3", "2/3", 0.25], ["Th", "2d", "2/3", "1/3", 0.25], ["Br", "12i", 0.0092, 0.3774, 0.6327]], "relaxed_in": "r²SCAN+rVV10", "starting_structure": "a calculated one from the Alexandria database"}, "ground_state": {"method": "r²SCAN+rVV10", "program": "our DFT code", "energy_above_hull_meV_per_atom": 39, "magnetic_order": "none"}, "notes_on_the_results": {"notes": ["There are imaginary modes at 1 of the 4 wavevectors that were calculated. The lowest calculated mode is 9i cm⁻¹ at M. It has 57% of its kinetic energy on Br, 21% on Rb and 18% on Th, and moves the atoms mostly perpendicular to c. Rb moves furthest. So the crystal would probably distort at 0 K, unless zero-point motion prevents it. Heat can make such a structure stable, which harmonic phonons can't show.", "The sums over the modes don't count as values, since they need every mode to be real. With every imaginary mode, which is 0.9% of all, taken as a real one of the same size, the sums over the zone give a mean frequency of 93 cm⁻¹, a zero-point energy of 17.3 meV per atom, and at 298 K an entropy of 52.3 and a heat capacity of 24.4 J/(K·mol of atoms). The lowest gap in the spectrum runs from 113 to 143 cm⁻¹."]}, "run_times": {"this_property": ["Our DFT code, r²SCAN+rVV10 single point (18 atoms, 24 k-points): 53 s on 4 vCPUs (Intel Xeon).", "Our DFT code, r²SCAN+rVV10 single point, 47 runs: from 8 s (18 atoms, 24 k-points) to 69 s (36 atoms, 12 k-points) on 16 vCPUs, summing to 24 min.", "Our DFT code, r²SCAN DFPT permittivity and Born charges with their ground state (18 atoms, 18 k-points, further k-points of its own for the field's response): 31 s on 16 vCPUs (Intel Xeon).", "phonopy, phonon spectrum and thermal properties from given force constants (18 atoms): 4 s on 4 vCPUs (AMD EPYC).", "phonopy, phonon density of states from given force constants (18 atoms): 2 s on 4 vCPUs (AMD EPYC).", "phonopy, phonon dispersion from given force constants (18 atoms): 2 s on 4 vCPUs (AMD EPYC).", "Together these used 6.6 vCPU-hours."]}}